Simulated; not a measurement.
{"formula": "Ni2AgGa2", "space_group": "P4/mbm", "property": "optical response and colour of a metal", "method": {"name": "r²SCAN", "program": "dft", "known_error": "In our tests on 21 metals, its reflectance near 633 nm missed the measured one by 4 percentage points in the median, but by 19 to 28 in copper, TiN and AuAl₂, and in an earlier test by 38 in VN."}, "notes": ["The spectrum is that of independent particles, without local fields or spin–orbit coupling. The free electrons' damping isn't calculated, but taken as 0.1 eV. The transitions between bands are smeared by 0.1 eV, and their lifetimes, which would smooth peaks and dips, are left out.", "A reflectance is a flat surface's at normal incidence, and the colour is that of its mirror reflection in daylight. They and ε are means over polarisations. The film is free-standing and has that mean ε, and the sunlight is AM1.5G. The sphere is far smaller than the wavelength, and a value for a range is a mean over photon energy.", "r²SCAN puts the filled d bands of Ag too high, so any transitions from them begin too low, in a true metal by some tenths of an eV.", "The lowest plasmon is taken as the first energy at which ε₁ rises through zero with an ε₂ under 2, or under 5 if that zero is sharp. The strongest peak of energy loss can lie far higher. Over 8 eV ε₁ often grazes zero, so the plasmon can be many eV wide, and another zero could have counted. Its energy hasn't been tested against measurement."], "values": {"unscreened_plasma_energy_of_free_electrons_eV": 4.84, "least_unscreened_plasma_energy_over_polarisations_eV": 4.56, "polarisation_of_plasmon_and_onset": "along c", "lowest_plasmon_eV": 13.94, "interband_onset_eV": null, "reflectance_percent": {"450 nm": 48, "550 nm": 50, "633 nm": 48, "650 nm": 48}, "permittivity_at_633_nm": {"ε1": 3.4, "ε2": 16}, "interband_ε2": {"0.5 eV": 29, "0.75 eV": 26, "1 eV": 22, "1.25 eV": 19, "1.5 eV": 18, "2 eV": 16, "3 eV": 13, "5 eV": 11}, "colour_CIELAB": {"L*": 76, "a*": -3, "b*": 1, "C*": 3}, "sunlight_absorbed_by_an_opaque_piece_percent": 45, "daylight_through_a_10_nm_film_percent": 26, "width_of_hyperbolic_range_eV": 0.0, "absorption_of_a_small_sphere_in_water_um2_per_um3": {"400 to 700 nm": 15, "700 to 1350 nm": 7.7}, "mean_interband_ε2_from_800_to_2500_nm": 22}, "structure": {"cell": {"a": 6.969, "c": 2.739}, "sites": [["Ni", "4g", 0.1483, 0.6483, 0], ["Ag", "2b", 0, 0, 0.5], ["Ga", "4h", 0.3545, 0.8545, 0.5]], "relaxed_in": "r²SCAN", "starting_structure": "a calculated one from the Alexandria database"}, "ground_state": {"method": "r²SCAN", "program": "dft", "energy_above_hull_meV_per_atom": 89, "magnetic_order": "none"}, "notes_on_the_results": {"notes": ["The free electrons' plasma energy is 4.84 eV (4.6 across c and 5.4 along c). The plasmon is given for light polarised along c, where the crystal conducts best. That polarisation's ε₁ first rises through zero at 1.43 eV, but with an ε₂ of 5.9 that is too damped to count as a plasmon. The lowest zero that is sharp, or has little loss, is the plasmon at 13.94 eV.", "For light polarised along c, the ε₂ of the transitions between bands is already over 1 at 0.3 eV, the lowest energy that is looked at, so no onset is given. A clear window, in which it stays under 1 just above the plasmon, is looked for only where the plasmon lies under 5 eV.", "At 633 nm, by axis, ε is −0.39 + 19i across c and 11 + 9.1i along c. Depending on the polarisation, it reflects 54% across c and 37% along c, a contrast of 17 points.", "Between 0.5 and 5 eV, a small sphere of it in water absorbs with its most prominent peak at 1.36 eV, where its cross-section for each volume is 11 μm² per μm³ and ε is −1.9 + 6.2i. By 5 eV that cross-section has risen further, to 45. The sphere's plasmon needs ε₁ near −3.5 and a small ε₂.", "From 2.42 eV to 4.10 eV, ε₁ is negative for one polarisation and positive for another, and that is the widest of several such stretches. But to count as hyperbolic it has to be larger in size than ε₂ in both, and no such range is 0.05 eV wide. Within that stretch it comes nearest at 3.00 eV, where ε is −2.5 + 13i across c and 5.3 + 12i along c."]}, "run_times": {"this_property": ["r²SCAN single point with independent-particle optics (10 atoms, 450 k-points, 225-point k-mesh for the optics, 146 bands, k·p interpolation between the k-points): 78 s on 4 vCPUs (AMD EPYC)."]}}